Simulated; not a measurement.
{"reaction": "AlH2(SH) → AlH + H2S", "what": "Reductive elimination of H–SH from dihydrido(sulfanyl)aluminium, in the gas", "ligands": {"SH": "sulfanyl"}, "about": "Each species is calculated as one uncharged molecule in vacuum, in its lowest form found, whatever its form in a real solid, liquid or vapour. Molecules are chosen to fill series, and some have never been made.", "series": ["Reductive elimination of H–SH from MH2(SH), in the gas", "Reductive elimination of H–X from AlH2X, in the gas"], "method": {"program": "The DFT code, in Gaussian basis sets, with all electrons and scalar relativity (X2C).", "structures": "Shapes, conformers and spins were searched with the learned potential OrbMol-v2. The lowest few of each spin were then relaxed in PBE0-D3(BJ), which also gave the harmonic vibrations. That used x2c-TZVPPall on C and H, and the energies' basis on other atoms.", "energies": "Single points on those structures, each with a search for lower electronic states, in x2c-TZVPPall (quadruple zeta from K on) with added diffuse functions, and with no counterpoise correction. Open shells are unrestricted, and so is a singlet where that lowers it. Each species has the spin that is lowest in ωB97M-V, which is the main method. ωB97M(2) is a double hybrid.", "CCSD(T)": "On restricted Hartree–Fock orbitals, in x2c-TZVPPall, plus MP2's change on going to x2c-QZVPPall with added diffuse functions. Hf to Hg instead have cc-pwCVTZ-PP and cc-pwCVQZ-PP, with core potentials. The valence is correlated, with any shells just under it, and the rest is frozen. It isn't extrapolated to a complete basis.", "thermal_terms": "An ideal gas at 1 bar, of rigid rotors with PBE0-D3(BJ)'s unscaled harmonic vibrations. The entropy of modes under about 100 cm⁻¹ is damped by Grimme's formula. Only one conformer counts, so entropies and free energies of floppy molecules are rough. All the methods share these terms, and the spin–orbit shift.", "charges_and_bond_orders": "Intrinsic charges and spin populations come from the DFT code's own form of intrinsic atomic orbitals, and bond orders are Wiberg–Mayer indices in similar orbitals.", "spin_orbit_coupling": "Only degenerate radicals' first-order lowering is counted, from their PBE0 orbitals, or for a free atom from the DFT code's built-in PBE atom."}, "check_against_measurements": "This reaction counts as unchecked, as the check had too few cases like it. On 16 measured enthalpies of reductive elimination (of H2, CH4, SiH4 or a halogen, mostly from groups 13 and 14), ωB97M-V is off by a mean of 11 kJ/mol (3.7%), and passes the marks that were set beforehand.", "check_of_the_search": "Of 139 random reactions that were searched again, with 2.5 times the effort and other random starts, 0 of 263 species and 2 of 32 saddles came out over 4 kJ/mol lower. The largest fall in a barrier was 41 kJ/mol (13%). The reaction enthalpies moved by a mean of 0.1 kJ/mol (0.04%). That leaves out 1 whose repeat hadn't ended.", "products_less_reactants": {"enthalpy_at_298_K_kJ_per_mol": {"ωB97M-V": 223.3, "PBE0-D3(BJ)": 234.7, "r²SCAN-D4": 252.2, "ωB97M(2)": 225.4, "CCSD(T)": 224.8}, "agreement": "The 5 values agree on its sign. They span 29 kJ/mol, or 13% of ωB97M-V's.", "its_parts_kJ_per_mol": {"ωB97M-V electronic energy": 227.5, "spin–orbit shift": 0.0, "PBE0-D3(BJ) zero-point energy": -9.6, "heating to 298 K": 5.5}, "PBE0-D3(BJ)_entropy_at_298_K_J_per_mol_K": 125, "ωB97M-V_Gibbs_energy_at_1_bar_kJ_per_mol": {"298 K": 186, "500 K": 161, "700 K": 136}, "D3(BJ)_dispersion's_part_of_PBE0's_value_kJ_per_mol": 3.8}, "barrier": {"path": "One step, in the reactant's spin, in which a hydrogen moves from the centre to the ligand, which leaves. No other mechanism was searched, and one may be faster.", "search": "It's the lowest found in 16 tries with the learned potential OrbMol-v2, refined in PBE0-D3(BJ). It was followed downhill to both sides in PBE0-D3(BJ) too.", "check_against_measurements": "This reaction counts as unchecked, as the check had too few cases like it. A check on 9 measured activation energies (of β-hydride elimination from alkyls of B, Al and Ga, and of the decay of SiH4, Si2H6 and GeH4) missed its marks, as only 5 gave a saddle in PBE0. With ωB97M-V added for such saddles, 9 of the same cases give one, and ωB97M-V is off by a mean of 10 kJ/mol (6.3%), and most on Si2H6, whose saddle lies under its products. Its changes between like molecules are 83% off, and too few are clear for a verdict.", "from_the_separate_reactants_to_the_saddle_without_tunnelling": {"enthalpy_at_298_K_kJ_per_mol": {"ωB97M-V": 284.4, "PBE0-D3(BJ)": 262.9, "r²SCAN-D4": 260.2, "ωB97M(2)": 290.4, "CCSD(T)": 277.3}, "agreement": "The 5 values agree on its sign. They span 30 kJ/mol, or 11% of ωB97M-V's.", "its_parts_kJ_per_mol": {"ωB97M-V electronic energy": 291.0, "spin–orbit shift": 0.0, "PBE0-D3(BJ) zero-point energy": -6.7, "heating to 298 K": 0.1}, "PBE0-D3(BJ)_entropy_at_298_K_J_per_mol_K": 9, "ωB97M-V_Gibbs_energy_at_1_bar_kJ_per_mol": {"298 K": 282, "500 K": 280, "700 K": 279}, "D3(BJ)_dispersion's_part_of_PBE0's_value_kJ_per_mol": -0.3}, "saddle_in_PBE0-D3(BJ)": {"imaginary_wavenumber_cm⁻¹": 967, "breaking": [{"bond": "Al–H", "length_Å": 1.695, "order": 0.62}, {"bond": "Al–S", "length_Å": 2.47, "order": 0.92}], "forming": [{"bond": "S–H", "length_Å": 1.711, "order": 0.36}], "moving_hydrogen's_intrinsic_charge_e": 0.0, "centre's_intrinsic_charge_e": 0.33, "atoms_Å": "Al 0.000 0.000 0.000; H 1.437 0.549 -0.711; H -0.523 0.446 1.446; S 2.364 0.206 0.686; H 2.909 -0.576 -0.258"}}, "rates": {"method": "Transition-state theory for this one path, with no tunnelling or recrossing. It's capped where the step or its reverse would outrun the collisions of hard spheres 5 Å across. It's the forward rate alone, in the high-pressure limit, so a small molecule at a reactor's pressure can be far slower, and a surface far faster. The rates aren't checked against measurements, and an error of 10 kJ/mol changes one 8-fold at 300 °C. The methods share their entropies, whose error can be tenfold too, and isn't in the spread.", "200 °C": {"log10_of_the_rate_per_s": {"ωB97M-V": -17.9, "PBE0-D3(BJ)": -15.6, "r²SCAN-D4": -15.3, "ωB97M(2)": -18.6, "CCSD(T)": -17.2}, "spread_across_methods_in_powers_of_ten": 3.3, "in_ωB97M-V": {"set_by": "the saddle", "ΔH_kJ_per_mol": 284, "log10_of_the_prefactor_of_exp(−ΔH/RT)_per_s": 13.4}}, "300 °C": {"log10_of_the_rate_per_s": {"ωB97M-V": -12.4, "PBE0-D3(BJ)": -10.4, "r²SCAN-D4": -10.2, "ωB97M(2)": -13.0, "CCSD(T)": -11.8}, "spread_across_methods_in_powers_of_ten": 2.7, "in_ωB97M-V": {"set_by": "the saddle", "ΔH_kJ_per_mol": 283, "log10_of_the_prefactor_of_exp(−ΔH/RT)_per_s": 13.4}}, "400 °C": {"log10_of_the_rate_per_s": {"ωB97M-V": -8.5, "PBE0-D3(BJ)": -6.8, "r²SCAN-D4": -6.6, "ωB97M(2)": -9.0, "CCSD(T)": -8.0}, "spread_across_methods_in_powers_of_ten": 2.3, "in_ωB97M-V": {"set_by": "the saddle", "ΔH_kJ_per_mol": 282, "log10_of_the_prefactor_of_exp(−ΔH/RT)_per_s": 13.4}}}, "species": [{"species": "AlH2(SH)", "name": "dihydrido(sulfanyl)aluminium", "formula": "H3AlS", "spin": "singlet", "starts_relaxed": {"by the learned potential": 24, "by DFT, until clearly higher": 3}, "in_PBE0-D3(BJ)": {"bonds_to_the_centre": [{"ligand": "H", "count": 2, "distances_Å": {"Al–H": 1.579}, "bond_order": 0.91, "relaxed_force_constant_N_per_m": 215, "ligand's_intrinsic_charge_e": -0.23}, {"ligand": "SH", "count": 1, "distances_Å": {"Al–S": 2.181}, "bond_order": 1.12, "relaxed_force_constant_N_per_m": 222, "ligand's_intrinsic_charge_e": -0.27}], "angles_degrees": {"H–Al–H": [125], "H–Al–S": [116, 119]}, "centre's_charge_e": {"intrinsic": 0.71, "Bader": 2.23}, "dipole_moment_D": 0.95, "highest_filled_level_eV": -7.87, "orbital_gap_eV": 6.41, "zero_point_energy_kJ_per_mol": 59.3, "entropy_at_298_K_J_per_mol_K": 268, "strongest_harmonic_infrared_bands_[cm⁻¹,km/mol]": [[420, 48], [581, 162], [763, 284], [1937, 110], [1955, 203]], "atoms_Å": "Al 0.000 0.000 0.000; H -0.103 0.140 -1.569; H -1.222 0.088 0.993; S 1.955 -0.346 0.904; H 2.600 -0.340 -0.274"}}, {"species": "AlH", "name": "aluminium monohydride", "formula": "HAl", "spin": "singlet", "spins_tried": ["singlet", "triplet"], "starts_relaxed": {"by the learned potential": 14, "by DFT, until clearly higher": 2}, "in_PBE0-D3(BJ)": {"bonds_to_the_centre": [{"ligand": "H", "count": 1, "distances_Å": {"Al–H": 1.665}, "bond_order": 0.94, "relaxed_force_constant_N_per_m": 153, "ligand's_intrinsic_charge_e": -0.26}], "centre's_charge_e": {"intrinsic": 0.26, "Bader": 0.78}, "dipole_moment_D": 0.12, "highest_filled_level_eV": -5.83, "orbital_gap_eV": 4.01, "zero_point_energy_kJ_per_mol": 9.8, "entropy_at_298_K_J_per_mol_K": 188, "strongest_harmonic_infrared_bands_[cm⁻¹,km/mol]": [[1635, 704]], "atoms_Å": "Al 0.000 0.000 0.000; H -1.273 0.524 0.938"}}, {"species": "H2S", "name": "hydrogen sulfide", "formula": "H2S", "smiles": "S", "spin": "singlet"}], "run_times": ["search over shapes, conformers and spins, with the learned potential OrbMol-v2, 3 runs (2 to 5 atoms): 13 to 17 s each on 4 vCPUs (AMD EPYC, Intel Xeon).", "PBE0-D3(BJ) relaxations and vibrations, in the DFT code, 3 runs (2 to 5 atoms): 8 to 48 s each on 4 vCPUs (AMD EPYC).", "single points in four functionals, with PBE0's charges and bond orders, in the DFT code, 4 runs (2 to 5 atoms): 10 to 44 s each on 4 vCPUs (AMD EPYC).", "CCSD(T) in a triple-zeta basis, and MP2 in a quadruple-zeta one, in the DFT code, 4 runs (2 to 5 atoms): 6 to 14 s each on 4 vCPUs (AMD EPYC).", "search for the saddle point, with the learned potential OrbMol-v2 (5 atoms): 47 s on 4 vCPUs (AMD EPYC).", "PBE0-D3(BJ) saddle search and vibrations, in the DFT code (5 atoms): 59 s on 4 vCPUs (AMD EPYC)."]}